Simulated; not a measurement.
{"formula": "Li2MgNpSe4", "space_group": "P2/m", "property": "Bader charges", "method": {"name": "r²SCAN, with Bader's analysis of the density", "program": "our DFT code", "known_error": "In our tests on over 100 crystals, our DFT code's and VASP's mean charges of an element differed by 0.01 e in the median, and by about 0.3 e at most, in perchlorates, where our DFT code's match a calculation with all the electrons."}, "notes": ["Sites are numbered by element in the order of the structure's list, and are given only where an element's atoms differ by 0.05 e or more.", "A Bader charge is not an oxidation state: in a salt it's usually smaller, and in an alloy it also counts how the atoms share the space.", "Our own script averages the atoms' charges, and gives any maximum of the density on a bond between two like atoms of a non-metal or metalloid to those atoms.", "The values leave out spin–orbit coupling.", "The remaining notes are on the crystal's structure and ground state.", "A partly filled 5f shell has several states in r²SCAN, and a calculation can end in one that is up to 0.1 eV per atom above the lowest, with another gap and another ranking of the magnetic orders.", "The ground state's moments on neptunium are the spins alone, without the orbital moments that spin–orbit coupling brings. The real moments on neptunium, and their order, may be quite different, or they may vanish.", "r²SCAN puts the filled 5f levels of neptunium too high and the empty ones too low, so the real gap may be much wider than r²SCAN's.", "r²SCAN can choose the wrong magnetic order, or give one to a crystal that really has none."], "values": {"mean_charges_e": {"Li": 0.91, "Mg": 1.69, "Np": 1.91, "Se": -1.35}, "charges_of_unlike_sites_e": {"Se1": -1.4, "Se2": -1.31}, "mean_basin_volumes_Å3": {"Li": 4.0, "Mg": 6.3, "Np": 19.8, "Se": 35.8}}, "structure": {"cell": {"a": 6.808, "b": 4.032, "c": 6.831, "beta": 108.98}, "sites": [["Li", "1a", 0, 0, 0], ["Li", "1e", 0.5, 0.5, 0], ["Mg", "1f", 0, 0.5, 0.5], ["Np", "1g", 0.5, 0, 0.5], ["Se", "2m", 0.2412, 0, 0.7411], ["Se", "2n", 0.2466, 0.5, 0.2471]], "relaxed_in": "r²SCAN", "starting_structure": "a calculated one from the Alexandria database"}, "ground_state": {"method": "r²SCAN", "program": "our DFT code", "energy_above_hull_meV_per_atom": 5, "magnetic_order": "antiferromagnetic"}, "run_times": {"this_property": ["Our DFT code, r²SCAN single point with Bader charges (16 atoms, 120 k-points, spin-polarised): 7.5 min on 16 vCPUs (Intel Xeon)."]}}